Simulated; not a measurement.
{"formula": "Mn5Rh6Ga", "space_group": "Immm", "property": "orbital make-up of the electronic states", "method": {"name": "r²SCAN, with Löwdin's projections of the states", "program": "our DFT code", "known_error": "In our tests on 61 crystals, our DFT code and VASP agreed within 0.05 eV on a centre and 1 point on a share nine times in ten, but another choice of orbitals often changes a share by 10 to 60% of itself, and typically moves a centre by 0.1 eV, or by 0.3 for an early metal's d and 0.7 for a metal's p."}, "notes": ["Our DFT code projects the states on free atoms' orbitals, made orthogonal by Löwdin's method, and our own script averages over energy, so counts and shares are approximate.", "A shell's centre is the mean energy of the middle 80% of its filled states, over all its element's atoms, and its marks are the means around their 10% and 90% points. Its count includes its share of the bonds, so a formally empty shell has one too.", "Energies are from the Fermi level, and states are counted down to −12 eV, or −17 for Ga 4s and Ga 4p. A shell may have gaps between its marks, so its centre is a mean and needn't be a level. Weight in a distant band can pull a mark far out, and the centre too.", "Densities of states are of both spins, and are converged to about 5%, except beside narrow peaks and in dips. Those at the Fermi level are averaged over about 0.1 eV, so beside a steep edge they take in its tail.", "The rest of the states lies in shells that aren't named, such as most elements' outer s, or in no orbital, as between the atoms. Most metals' empty p shells aren't projected on, so their neighbours' counts and shares take in part of that weight.", "The remaining notes are on the crystal's structure and ground state.", "r²SCAN can give a metal moments that are too large, or that the real one lacks, and can choose the wrong order.", "r²SCAN's large moments on Mn made several metals' volumes over 5% too large in our tests."], "caution": "The crystal's structure or ground state is in some doubt; see the notes after the results.", "values": {"filled_shells": {"Mn 3d": {"electrons_per_atom": 5.5, "centre_eV": -2.68, "lower_mark_eV": -4.6, "upper_mark_eV": -0.8}, "Rh 4d": {"electrons_per_atom": 8.5, "centre_eV": -2.56, "lower_mark_eV": -4.6, "upper_mark_eV": -0.8}, "Ga 4s": {"electrons_per_atom": 1.2, "centre_eV": -7.21, "lower_mark_eV": -8.6, "upper_mark_eV": -2.0}, "Ga 4p": {"electrons_per_atom": 2.4, "centre_eV": -3.77, "lower_mark_eV": -5.8, "upper_mark_eV": -0.9}}, "states_at_the_fermi_level_per_eV_per_atom": 0.47, "mean_states_per_eV_per_atom_in_ranges_from_the_fermi_level": {"−1.5 to 0 eV": 1.17, "−0.3 to 0 eV": 0.66, "0 to 0.3 eV": 0.46, "0 to 1.5 eV": 0.37}, "shares_at_the_fermi_level_percent": {"Rh 4d": 58, "Mn 3d": 25, "Ga 4p": 4, "Ga 4s": 1, "the rest": 12}, "states_at_the_fermi_level_per_eV_per_atom_of_its_element": {"Mn 3d": 0.28, "Rh 4d": 0.55, "Ga 4s": 0.037, "Ga 4p": 0.2}}, "structure": {"cell": {"a": 4.324, "b": 5.95, "c": 12.964}, "sites": [["Mn", "2a", 0, 0, 0], ["Mn", "4i", 0, 0, 0.3303], ["Mn", "4j", 0.5, 0, 0.1661], ["Rh", "4h", 0, 0.2426, 0.5], ["Rh", "8l", 0, 0.2534, 0.1647], ["Ga", "2d", 0.5, 0, 0.5]], "relaxed_in": "r²SCAN", "starting_structure": "a calculated one from the Alexandria database"}, "ground_state": {"method": "r²SCAN", "program": "our DFT code", "energy_above_hull_meV_per_atom": 0, "magnetic_order": "antiferromagnetic"}, "notes_on_the_results": {"notes": ["Within 1.5 eV of the Fermi level the density of states, per eV and atom and averaged over about 0.1 eV, is highest (1.97) at the lower end of that range. Within 1.5 eV of the Fermi level it is lowest (0.25) at +0.70 eV.", "The remaining notes are on the crystal's structure and ground state.", "In its magnetic order, a distortion strains the crystal by up to 0.3%, which is averaged out in the structure that is given."]}, "run_times": {"this_property": ["Our DFT code, r²SCAN single point with density of states (24 atoms, 9×9×9 k-mesh, 16×16×16 k-mesh for the density of states, spin-polarised): 24 min on 16 vCPUs (Intel Xeon)."]}}